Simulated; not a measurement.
{"formula": "TiVCu4Zn2", "space_group": "P4/mmm", "property": "altermagnetism and spin splitting", "method": {"name": "r²SCAN", "program": "dft", "known_error": "Its classing of a given order agreed with a second analysis for all 137 antiferromagnets in our tests, so it is as sure as the calculated order and structure."}, "notes": ["In the calculated order, spins are opposed in half of the V–V pairs at 4.18 Å and in all at 5.89 Å. The real crystal's pattern can be another.", "The remaining notes are on the crystal's structure and ground state.", "r²SCAN can give a metal moments that are too large, or that the real one lacks, and can choose the wrong order."], "values": {"is_altermagnet": false, "largest_spin_moment_within_a_sphere_μB": 1.61}, "structure": {"cell": {"a": 4.179, "c": 5.89}, "sites": [["Ti", "1a", 0, 0, 0], ["V", "1d", 0.5, 0.5, 0.5], ["Cu", "4i", 0, 0.5, 0.253], ["Zn", "1b", 0, 0, 0.5], ["Zn", "1c", 0.5, 0.5, 0]], "relaxed_in": "r²SCAN", "starting_structure": "a calculated one from the Open Quantum Materials Database"}, "ground_state": {"method": "r²SCAN", "program": "dft", "energy_above_hull_meV_per_atom": 54, "magnetic_order": "antiferromagnetic"}, "notes_on_the_results": {"notes": ["It isn't an altermagnet, since a translation takes one spin's atoms to the other's, which makes the two spins' bands the same at every k-point. None of the orders that were searched is one."]}}